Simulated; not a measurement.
{"formula": "Mg6IrAg2", "space_group": "P-3m1", "property": "Mössbauer parameters", "of": {"nucleus": "193Ir"}, "method": {"name": "r²SCAN", "program": "dft", "known_error": "These runs use's own PAW data, which differ from the ground state's."}, "notes": ["Spin–orbit coupling is left out, which can move the gradients at and beside Ir. In our tests it moved some heavy elements' by next to nothing, and Bi's in Bi₂Se₃ by over half."], "values": {"sites": {"Ir": {"isomer_shift_mm_per_s": 0.26, "quadrupole_splitting_mm_per_s": -0.11, "Vzz_1e21_V_per_m2": -0.72, "asymmetry": 0, "Vzz_axis": "along c (towards a neighbouring Mg)"}}}, "structure": {"cell": {"a": 4.667, "c": 8.725}, "sites": [["Mg", "2c", 0, 0, 0.3005], ["Mg", "2d", "1/3", "2/3", 0.085], ["Mg", "2d", "1/3", "2/3", 0.4431], ["Ir", "1a", 0, 0, 0], ["Ag", "2d", "1/3", "2/3", 0.7674]], "relaxed_in": "r²SCAN", "starting_structure": "a calculated one from the Alexandria database"}, "ground_state": {"method": "r²SCAN", "program": "dft", "energy_above_hull_meV_per_atom": 100, "magnetic_order": "none"}, "notes_on_the_results": {"notes": ["The parameters are for atoms at rest. Velocities are for the γ ray of 73 keV. The splitting has the sign of eQVzz, for the ground level's tabulated quadrupole moment Q of +751 mb (Stone, IAEA, INDC(NDS)-0833, 2021).", "At Ir, a coarser mesh of k-points changes the quadrupole splitting by 0.01 mm/s.", "By Löwdin's projections in the DFT code, Ir's d orbitals hold 8.80 electrons, and dxy + dx²−y² − (dxz + dyz)/2 − dz² is 0.00, with z along the axis of Vzz. These counts move charge from anions to cations, so they compare only between sites with like neighbours, and to about 0.03 electron. A positive imbalance makes Vzz more positive, but uneven p orbitals, which aren't counted, often outweigh it.", "The isomer shift is against Ir metal, from the density at the nucleus by a straight line that is fitted to the measured shifts of 7 sites. So few sites make the known error itself unsure, and five of them are complex ions, which we calculated in salts of our own choice."]}, "run_times": {"this_property": ["r²SCAN single point with electric field gradients (9 atoms, 3,000 k-points): 90 s on 4 vCPUs (Intel Xeon).", "r²SCAN single point with electric field gradients on a coarser k-mesh as a check (9 atoms, 1,536 k-points): 38 s on 4 vCPUs (Intel Xeon).", "r²SCAN single point (9 atoms, 648 k-points): 26 s on 4 vCPUs (Intel Xeon).", "Together these used 10 vCPU-minutes."]}}